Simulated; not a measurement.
{"formula": "CaP2N4", "space_group": "Cc", "property": "Seebeck coefficient against doping and temperature", "of": {"carriers": "holes"}, "method": {"name": "Boltzmann equation at a constant relaxation time, on r²SCAN's bands with spin–orbit coupling", "program": "The DFT code and BoltzTraP2 26.3.1", "known_error": "In our only tests with gaps over 1 eV in r²SCAN, on three oxides and TiCoSb, whose gaps reach 2.2 eV, it fell short of all 14 measured coefficients, typically by a third."}, "notes": ["BoltzTraP2 interpolated the bands from 384 k-points that symmetry leaves distinct, and misses further points near the edges by about 1 meV.", "Each mass is that of one parabolic band with as many holes and the same conductivity or Seebeck coefficient.", "While one sign of carrier conducts, the coefficient depends on how the relaxation time changes with energy, and not on its length. The second set of values has scattering in proportion to the density of states, which in doped crystals missed measurements by more, nearly always falling short, and sometimes had the wrong sign.", "The highest power factor is sought among the dopings of 10¹⁷ to 10²¹ per cm³ that give the coefficient the carriers' own sign, and leave the Fermi level within 0.5 eV of the gap.", "Doping only moves the Fermi level in the static crystal's bands, which is crude at 10²¹ per cm³. Phonon drag and polarons are left out, and whether the crystal can be so doped or so heated isn't calculated.", "The remaining notes are on the crystal's structure and ground state.", "The gap in r²SCAN is typically 20 to 30% too narrow, by our tests."], "caution": "Some of these results are doubtful; see the notes after them.", "values": {"net_doping_per_cm3": [1e+18, 1e+19, 1e+20, 1e+21], "seebeck_coefficient_microvolt_per_K": {"300 K": [614, 416, 228, 86], "600 K": [708, 510, 314, 129], "900 K": [745, 546, 348, 151]}, "seebeck_coefficient_with_scattering_by_density_of_states_microvolt_per_K": {"300 K": [543, 346, 163, 60], "600 K": [656, 459, 267, 119], "900 K": [718, 520, 324, 147]}, "seebeck_coefficient_by_axis_microvolt_per_K": {"best conducting": {"300 K": [618, 421, 233, 92], "600 K": [715, 517, 321, 134], "900 K": [750, 551, 353, 155]}, "second": {"300 K": [595, 398, 208, 47], "600 K": [668, 469, 272, 78], "900 K": [702, 504, 306, 110]}, "third": {"300 K": [584, 386, 195, 29], "600 K": [654, 456, 259, 69], "900 K": [695, 497, 300, 111]}}, "conductivity_over_relaxation_time_1e18_per_ohm_m_s": {"300 K": [0.021, 0.21, 2.1, 19], "600 K": [0.019, 0.19, 1.9, 18], "900 K": [0.018, 0.17, 1.7, 16]}, "conductivity_over_relaxation_time_by_axis_1e18_per_ohm_m_s": {"best conducting": {"300 K": [0.053, 0.53, 5.2, 51], "600 K": [0.05, 0.5, 5.0, 48], "900 K": [0.047, 0.47, 4.7, 45]}, "second": {"300 K": [0.0066, 0.066, 0.63, 4.2], "600 K": [0.0048, 0.047, 0.46, 3.2], "900 K": [0.0035, 0.035, 0.34, 2.6]}, "third": {"300 K": [0.0037, 0.037, 0.34, 1.8], "600 K": [0.0024, 0.024, 0.22, 1.4], "900 K": [0.0017, 0.017, 0.16, 1.2]}}, "fermi_level_below_the_valence_band_top_eV": {"300 K": [-0.12, -0.06, 0.01, 0.13], "600 K": [-0.29, -0.18, -0.05, 0.11], "900 K": [-0.49, -0.31, -0.13, 0.08]}, "conductivity_mass_in_electron_masses": {"300 K": [1.3, 1.3, 1.4, 1.5], "600 K": [1.5, 1.5, 1.5, 1.6], "900 K": [1.6, 1.6, 1.6, 1.7]}, "seebeck_mass_in_electron_masses": {"300 K": [2.5, 2.5, 2.6, 3.0], "600 K": [2.6, 2.6, 2.6, 2.5], "900 K": [2.3, 2.3, 2.3, 2.1]}, "highest_power_factor_over_relaxation_time_1e10_W_per_m_K2_s": {"300 K": 15, "600 K": 31, "900 K": 38}, "doping_at_that_power_factor_per_cm3": {"300 K": 6e+20, "600 K": 6e+20, "900 K": 7e+20}, "seebeck_coefficient_at_that_power_factor_microvolt_per_K": {"300 K": 110, "600 K": 165, "900 K": 181}, "gap_of_these_bands_eV": 4.08}, "structure": {"cell": {"a": 6.896, "b": 11.502, "c": 5.325, "beta": 129.46}, "sites": [["Ca", "4a", 0, 0.1299, 0], ["P", "4a", 0.0099, 0.4793, 0.1313], ["P", "4a", 0.3095, 0.1853, 0.7864], ["N", "4a", 0.0294, 0.2367, 0.591], ["N", "4a", 0.1848, 0.492, 0.0233], ["N", "4a", 0.2685, 0.0626, 0.9044], ["N", "4a", 0.3978, 0.1561, 0.5649]], "relaxed_in": "r²SCAN", "starting_structure": "a guess, made by putting other elements into another crystal's structure, and relaxing or resizing it with learned potentials"}, "ground_state": {"method": "r²SCAN", "program": "dft", "energy_above_hull_meV_per_atom": 77, "magnetic_order": "none"}, "notes_on_the_results": {"notes": ["The bands have a gap of 4.08 eV, against a gap of 4.08 eV without spin–orbit coupling.", "Within 0.3 eV of their top, the valence bands have maxima at the zone-boundary point k = (0, 1, 0) (one valley). Here k is in the reciprocal axes of the conventional cell. Valleys with a barrier of under 15 meV between them count as one.", "The values without an axis are for grains of all orientations side by side. In so low a symmetry the axes are the conductivity's principal ones, which are found anew at each doping and temperature. It can conduct under 5% as well along the third as it does at best, so the coefficient there is of little use.", "The remaining notes are on the crystal's structure and ground state.", "The crystal lies 77 meV per atom above another structure of this formula, one from our own calculations in space group Ama2."]}, "run_times": {"this_property": ["r²SCAN+SOC single point with band energies, 3 runs (14 atoms, 60 k-points): from 23 s (bands at 75 k-points) to 59 s (bands at 235 k-points) on 16 vCPUs (Intel Xeon), summing to 2.0 min.", "BoltzTraP2, band interpolation and Boltzmann transport (14 atoms, 12 bands, 384 irreducible k-points): 9 s on 4 vCPUs (AMD EPYC).", "BoltzTraP2, band interpolation and search for valleys (14 atoms, 12 bands, 384 irreducible k-points): 4 s on 4 vCPUs (Intel Xeon).", "Together these used 34 vCPU-minutes."]}}